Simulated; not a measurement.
{"formula": "KCeAgTe4", "space_group": "Pmmn", "property": "electric field gradients and quadrupole couplings", "method": {"name": "r²SCAN+rVV10", "program": "dft", "known_error": "These runs use the DFT code's usual PAW data, as the ground state did."}, "notes": ["The gradients are for atoms at rest. Vzz is the tensor's principal value of largest size. A coupling is the size of eQVzz/h, for the isotope's tabulated quadrupole moment Q (Stone, IAEA, INDC(NDS)-0833, 2021). A site's number counts its element's sites in the structure's order.", "Spin–orbit coupling is left out, which can move the gradients at and beside Ce and Te. In our tests it moved some heavy elements' by next to nothing, and Bi's in Bi₂Se₃ by over half.", "The gradients are those of the magnetic state, whose order, uneven filling of the orbitals or slight distortion can give a site a gradient or an asymmetry that the structure's symmetry forbids. Where it makes a site's atoms differ, the largest is given. An NQR line leaves out the hyperfine field of that order, which would split it.", "The remaining notes are on the crystal's structure and ground state.", "r²SCAN leaves the 4f electron of trivalent Ce at the Fermi level, which can make an insulator a metal. A partly filled 4f shell has several states in r²SCAN, and a calculation can end in one that is up to 0.1 eV per atom above the lowest.", "r²SCAN+rVV10 can give a metal moments that are too large, or that the real one lacks, and can choose the wrong order."], "caution": "Some of these results are doubtful; see the notes after them.", "values": {"sites": {"K": {"Vzz_1e21_V_per_m2": 0.32, "asymmetry": 0.14, "Vzz_axis": "along c", "isotope": "39K", "quadrupole_coupling_size_MHz": 0.465, "highest_NQR_line_MHz": 0.233}, "Ag": {"Vzz_1e21_V_per_m2": null}, "Ce": {"Vzz_1e21_V_per_m2": null}, "Te1": {"Vzz_1e21_V_per_m2": -5.84, "asymmetry": 0.11}, "Te2": {"Vzz_1e21_V_per_m2": null}, "Te3": {"Vzz_1e21_V_per_m2": -53.1, "asymmetry": 0.07}, "Te4": {"Vzz_1e21_V_per_m2": -53.5, "asymmetry": 0.03}}}, "structure": {"origin_choice": 2, "cell": {"a": 4.436, "b": 4.491, "c": 21.491}, "sites": [["K", "2a", 0.25, 0.25, 0.1497], ["Ag", "2b", 0.25, 0.75, 0.9996], ["Ce", "2a", 0.25, 0.25, 0.5968], ["Te", "2a", 0.25, 0.25, 0.4442], ["Te", "2a", 0.25, 0.25, 0.9172], ["Te", "2b", 0.25, 0.75, 0.2862], ["Te", "2b", 0.25, 0.75, 0.7132]], "relaxed_in": "r²SCAN+rVV10", "starting_structure": "a calculated one from the Alexandria database"}, "ground_state": {"method": "r²SCAN+rVV10", "program": "dft", "energy_above_hull_meV_per_atom": 0, "magnetic_order": "antiferromagnetic", "kind_of_order_is_decided_in_this_method": null}, "notes_on_the_results": {"notes": ["In 10²¹ V/m², Vzz comes out as +0.15 (asymmetry 0.67) at Ag and −5.55 (asymmetry 0.15) at Te2. That isn't given as a value, since it changes much with the k-points.", "In 10²¹ V/m², Vzz comes out as −1.24 (asymmetry 0.24) at Ce. That isn't given as a value, since the f shell may be partly filled, and this calculation can't be relied on for which of its orbitals are filled.", "At K, a coarser mesh of k-points changes the gradient by 10%.", "At Te1, Te3 and Te4, a coarser mesh of k-points may change the gradient by up to a quarter, or by 0.04 × 10²¹ V/m² where it is small.", "The remaining notes are on the crystal's structure and ground state.", "The crystal's structure is within 0.1 Å of space group P4/nmm.", "The crystal's relaxation began in space group Pmn2_1 with 14 atoms in the primitive cell, and ended within 0.03 Å of the higher symmetry of space group Pmmn.", "The magnetic order is undecided, since the states that were compared may fill their orbitals differently.", "We don't give the band gap with spin–orbit coupling and a verdict on whether the magnetic order is decided, which are in doubt."]}, "run_times": {"this_property": ["r²SCAN+rVV10 single point with electric field gradients (28 atoms, 120 k-points, spin-polarised): 6.0 min on 16 vCPUs (Intel Xeon).", "r²SCAN+rVV10 single point with electric field gradients on a coarser k-mesh as a check (28 atoms, 80 k-points, spin-polarised): 8.8 min on 16 vCPUs (Intel Xeon).", "Together these used 4.0 vCPU-hours."]}}